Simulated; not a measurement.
{"property": "adsorption energy", "adsorbate": "GeCl4", "adsorbate_name": "germanium tetrachloride", "adsorbate_formula": "Cl4Ge", "surface": "bare RuAl(110)", "series": ["Adsorption of the compounds MCl4 on bare RuAl(110), changing the central atom M", "Adsorption of GeCl4 on bare silicides and aluminides, changing the compound"], "definition": "The energy of the slab with one adsorbate, less those of the relaxed clean slab and the free adsorbate, so that a negative one means binding. It has no zero-point, thermal or spin–orbit term.", "method": "Plane-wave PAW DFT, with a dipole correction and Gaussian smearing of 0.2 eV, extrapolated to none. r²SCAN+rVV10 relaxed the slabs at a cutoff of 570 eV with a shifted 2×2 mesh, and their energies are single points with a Γ-centred 3×3 mesh. rev-vdW-DF2 and vdW-DF2 each relaxed the lowest structure and its references again, with no search of its own (so a looser form may be lower in it) and with the slab scaled to its own lattice, at 510 eV (570 for vdW-DF2). The free adsorbate is in a box, at Γ with 0.01 eV of smearing. The DFT code's cutoffs are the middle of a smooth edge, and its single points have its search for lower electronic states. The slab's runs have no spin, though r²SCAN+rVV10 would lower the clean one's free energy at this smearing by 0.04 eV by making it magnetic, which is probably an artefact.", "slab": "The slab was cut from the bulk crystal, with 4 atomic layers. The lowest 2 are held at the bulk's places. Its cell has 32 Ru and 32 Al, and one adsorbate on one side, which is 1.00 per nm².", "search": "The learned potential PET-MAD with D3 and another learned potential proposed poses from 208 starts and 48 further moves. DFT took a few steps in 15 trials, and went on to relax 10. The search was for the whole molecule, and didn't look for its reactions, whose products may lie much lower. Starts were put in contact, so a barrier may lie between the gas and a structure here.", "known_errors": "Against 21 measured energies of atoms, CH₃, CO and NO on late transition metals, most at a higher coverage than ours, r²SCAN+rVV10 failed our check. It missed them by 0.55 eV on average (23% of their mean), always binding too strongly, and changes between like cases by 0.14 eV (38%). The other methods' errors in the energies were 20% in rev-vdW-DF2, 8% in vdW-DF2 and 8% in RPBE. For CO and NO alone r²SCAN+rVV10's error was 51%, and it put CO on another site on 4 of 5 metals where it is measured on top. None of those adsorbates had Cl or Ge. Against the RPA on its own structures, on Cu, Ru, Mo and TiN, r²SCAN+rVV10 bound molecules more strongly by 0.42 eV on average (44%, in 38 cases), and atoms and radicals by 0.45 eV (12%, in 17). rev-vdW-DF2 did so by 21% and 13%. In 70 random cases, two searches that were at least as thorough as this one differed by over 0.05 eV in five (by up to 1.2 eV, or about 50%), and in a sixth only one of them found a minimum with the molecule whole. So a lower structure is missed in a few per cent or more. In 25 cases, 1.3 to 2 times the area moved the energy by 0.02 eV on average (1%), and 0.19 at most. On ten metallic faces two more held layers moved CO's and O's energies by 0.06 eV on average (2%), and by 0.13 at most.", "outcome": "No start stayed whole when DFT relaxed it, even one that began with no bond to the surface, so there is no value for the whole adsorbate. The rest is for the lowest product of those starts or of the same at other sites, which needn't be the lowest that there is.", "energy_of_that_product_eV": {"r²SCAN+rVV10": -5.15, "rev-vdW-DF2": -4.75, "vdW-DF2": -3.48}, "agreement": "The 3 functionals agree on the sign. They span 1.67 eV, or 32% of r²SCAN+rVV10's value.", "in_r²SCAN+rVV10": {"geometry": {"about": "A bond here is a distance within 0.4 Å of the sum of two covalent radii, or 0.3 Å with H.", "binding": "It is split into ClGe (bonded to the surface's Ru) and 3 × Cl (bonded to the surface's Al and Ru). Within the adsorbate 3 Ge–Cl bonds opened.", "bonds_to_the_surface": {"adsorbate Ge (which had bonds to 4 Cl) to surface Ru": {"ang": [2.3, 2.42], "bond_index_ICOBI": [0.71, 0.63]}, "adsorbate Cl (which had bonds to 1 Ge) to surface Ru": {"ang": [2.41, 2.42, 2.45, 2.47, 2.49, 2.5], "bond_index_ICOBI": [0.28, 0.28, 0.27, 0.27, 0.28, 0.26]}, "adsorbate Cl (which had bonds to 1 Ge) to surface Al": {"ang": [2.4, 2.44, 2.49], "bond_index_ICOBI": [0.46, 0.41, 0.4]}}, "height_of_its_lowest_Ge_over_the_outermost_Al_and_Ru_ang": 1.87, "its_most_changed_bonds_free_and_adsorbed_ang": {"Ge–Cl": [[2.114, 2.153]]}, "largest_move_in_the_slab_but_for_H_ang": {"Ru": 0.25}, "shortest_distance_to_its_periodic_images_ang": 5.66}, "rVV10's_term_within_the_whole_eV": -0.67, "bader_charges_e": {"net_on_the_adsorbate's_atoms": -1.88, "at_its_closest_bonds_before_and_after": {"adsorbate Ge (which had bonds to 4 Cl)": [1.98, 0.51], "surface Ru": [-1.84, -1.98], "adsorbate Cl (which had bonds to 1 Ge)": [-0.49, -0.62], "surface Al": [1.72, 2.0]}}, "dipole_of_the_free_adsorbate_debye": 0.0, "work_function_clean_and_covered_eV": [4.82, 5.14], "d_band_centre_of_the_clean_site_from_the_fermi_level_eV": {"Ru": -0.92}, "other_relaxed_structures": [{"binding": "It is split into ClGe (bonded to the surface's Ru) and 3 × Cl (bonded to the surface's Al and Ru). Within the adsorbate 3 Ge–Cl bonds opened.", "energy_from_the_same_zero_eV": -4.88}], "structure": {"about": "In Å, from the slab's nearest atom, with z along the outward normal.", "cell_ang": [[11.907, 0.0, 0.0], [-5.954, 8.42, 0.0], [0.0, 0.0, 27.0]], "adsorbate": ["Ge 1.33 -0.04 1.87", "Cl -1.61 3.59 1.95", "Cl 1.73 3.52 1.92", "Cl 4.62 0.90 1.91", "Cl 1.62 0.16 4.00"], "nearest_atoms_of_the_slab": ["Ru 0.00 0.00 0.00", "Al 4.50 2.29 -0.04", "Ru -2.91 4.27 0.04", "Ru 3.07 0.01 0.20", "Ru 2.98 4.33 0.01", "Al 1.52 2.08 -0.05", "Ru 5.98 0.05 0.05", "Al -1.44 2.06 0.00", "Ru 0.05 4.30 0.24", "Al 1.57 -2.09 -0.04", "Al -1.42 6.35 -0.08", "Al 1.48 6.42 -0.05", "Al 7.49 2.17 -0.04"]}}, "as_the_other_functionals_relaxed_it": {"rev-vdW-DF2": {"lattice_longer_by_percent": 0.5, "bond_from_its_Ge_to_Ru_ang": 2.33}, "vdW-DF2": {"lattice_longer_by_percent": 2.7, "bond_from_its_Ge_to_Ru_ang": 2.39}}, "orbital_levels_from_the_vacuum_eV": {"about": "An empty level within 1.2 eV of the vacuum is left out.", "r²SCAN+rVV10": {"free_adsorbate": {"highest_filled": -8.57, "lowest_empty": -3.28}}}, "runs_below": "They are those on the slab with its adsorbate, and any that ran out of memory. The references' had like inputs, and are left out with their warnings. The first steps were stopped after six on purpose, which the DFT code can call a failure.", "run_times": ["relaxations with a learned potential, and not DFT (69 atoms): 19 s on one shared H100.", "search for poses with the learned potential PET-MAD-S 1.6.0 and D3 (69 atoms): 614 s on 16 vCPUs (Intel Xeon).", "r²SCAN+rVV10 first steps from several poses in the DFT code, 4 runs (69 atoms): 172 to 883 s each on 8 vCPUs (AMD EPYC, Intel Xeon).", "r²SCAN+rVV10 relaxation, 10 runs (69 atoms): 51 to 1,063 s each on 8 vCPUs (AMD EPYC, Intel Xeon).", "r²SCAN+rVV10 single point, 2 runs (69 atoms): 910 to 1,226 s each on 8 vCPUs (Intel Xeon).", "rev-vdW-DF2 relaxation (69 atoms): 208 s on 8 vCPUs (Intel Xeon).", "rev-vdW-DF2 single point (69 atoms): 55 s on 8 vCPUs (AMD EPYC).", "vdW-DF2 relaxation (69 atoms): 174 s on 8 vCPUs (AMD EPYC).", "vdW-DF2 single point (69 atoms): 188 s on 8 vCPUs (Intel Xeon)."]}